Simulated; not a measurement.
{"formula": "TiW7", "space_group": "Im-3m", "property": "orbital make-up of the electronic states", "method": {"name": "r²SCAN, with Löwdin's projections of the states", "program": "our DFT code", "known_error": "In our tests on 61 crystals, our DFT code and VASP agreed within 0.05 eV on a centre and 1 point on a share nine times in ten, but another choice of orbitals often changes a share by 10 to 60% of itself, and typically moves a centre by 0.1 eV, or by 0.3 for an early metal's d and 0.7 for a metal's p."}, "notes": ["Our DFT code projects the states on free atoms' orbitals, made orthogonal by Löwdin's method, and our own script averages over energy, so counts and shares are approximate.", "A shell's centre is the mean energy of the middle 80% of its filled states, over all its element's atoms, and its marks are the means around their 10% and 90% points. Its count includes its share of the bonds, so a formally empty shell has one too.", "Energies are from the Fermi level, and states are counted down to −17 eV. A shell may have gaps between its marks, so its centre is a mean and needn't be a level. Weight in a distant band can pull a mark far out, and the centre too.", "Densities of states are of both spins, and are converged to about 5%, except beside narrow peaks and in dips. Those at the Fermi level are averaged over about 0.1 eV, so beside a steep edge they take in its tail.", "The rest of the states lies in shells that aren't named, such as most elements' outer s, or in no orbital, as between the atoms. Most metals' empty p shells aren't projected on, so their neighbours' counts and shares take in part of that weight.", "These states are calculated without spin–orbit coupling, which would split W 5d."], "values": {"filled_shells": {"Ti 3d": {"electrons_per_atom": 2.9, "centre_eV": -1.73, "lower_mark_eV": -4.3, "upper_mark_eV": -0.4}, "W 5d": {"electrons_per_atom": 5.0, "centre_eV": -2.71, "lower_mark_eV": -4.9, "upper_mark_eV": -0.9}}, "states_at_the_fermi_level_per_eV_per_atom": 0.31, "mean_states_per_eV_per_atom_in_ranges_from_the_fermi_level": {"−1.5 to 0 eV": 0.88, "−0.3 to 0 eV": 0.42, "0 to 0.3 eV": 0.33, "0 to 1.5 eV": 0.46}, "shares_at_the_fermi_level_percent": {"W 5d": 64, "Ti 3d": 12, "the rest": 24}, "states_at_the_fermi_level_per_eV_per_atom_of_its_element": {"Ti 3d": 0.3, "W 5d": 0.23}}, "structure": {"cell": {"a": 6.325}, "sites": [["Ti", "2a", 0, 0, 0], ["W", "6b", 0, 0.5, 0.5], ["W", "8c", 0.25, 0.25, 0.25]], "relaxed_in": "r²SCAN", "starting_structure": "an ordered model of a disordered alloy, made by putting other elements into a structure from the Materials Project or the Crystallography Open Database and relaxing it with the learned potential PET-OMat"}, "ground_state": {"method": "r²SCAN", "program": "our DFT code", "energy_above_hull_meV_per_atom": 7, "magnetic_order": "none"}, "notes_on_the_results": {"notes": ["Within 1.5 eV of the Fermi level the density of states, per eV and atom and averaged over about 0.1 eV, is highest (1.29) at the lower end of that range. Within 1.5 eV of the Fermi level it is lowest (0.31) at +0.05 eV.", "The remaining notes are on the crystal's structure and ground state.", "The crystal lies 7 meV per atom above another structure of this formula, one from OQMD in space group P4/mmm."]}, "run_times": {"this_property": ["Our DFT code, r²SCAN single point with density of states (8 atoms, 8×8×8 k-mesh, 15×15×15 k-mesh for the density of states): 23 s on 4 vCPUs (AMD EPYC)."]}}